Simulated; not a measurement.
{"formula": "La6P5Se", "space_group": "C2/m", "property": "relaxed structure and formation energy", "method": {"name": "r²SCAN+rVV10", "program": "dft", "known_error": "On compounds with a large volume per atom in our tests, it missed measured formation enthalpies by 0.06 eV per atom and volumes by 1.7% on average. Its competing phases and elements may have used one too. Put on one zero, their energies agreed within 0.13 meV per atom in nine of ten, but about one magnetic run in fifty ended in another state."}, "notes": ["A learned potential took the relaxation's first steps, and DFT finished it. No distortion of lower symmetry was looked for, except any that an order of spins or orbitals brings, so the crystal may be unstable against one.", "The hull is built from a list of measured and predicted phases of these elements, in the same method. Most of those were relaxed by a learned potential and then loosely by DFT, which in a few left the potential's cell as it was.", "The states at the Fermi level are averaged over about 0.1 eV.", "A label such as La1 counts that element's sites, in the structure's order.", "The formation energy is relative to double hcp La, black P (measured enthalpies usually start from red P or else from white P, which lies higher) and trigonal Se.", "Our list of phases has no other structure of this formula, so none was compared."], "values": {"formation_energy_eV_per_atom": -1.947, "energy_above_hull_meV_per_atom": 0, "cohesive_energy_eV_per_atom": 5.76, "band_gap_eV": 0.0, "states_at_fermi_level_per_eV_per_atom": 0.2, "unenhanced_sommerfeld_coefficient_mJ_per_K2_per_mol_of_atoms": 0.48, "density_g_per_cm3": 5.33, "volume_Å3_per_atom": 27.7, "magnetic_order": "none", "dimensions_of_bonding": 3, "is_polar": false, "nearest_neighbours_Å": {"La–P": 2.96, "La–Se": 3.09}, "neighbours": {"La1": "5 P (1 at 2.96, 2 at 3.01 and 2 at 3.03 Å) and 1 Se at 3.09 Å [LaP₅Se octahedron]", "La2": "5 P (1 at 2.98, 2 at 3.02 and 2 at 3.03 Å) and 1 Se at 3.09 Å [LaP₅Se octahedron]", "P1": "6 La (2 at 2.96 and 4 at 3.03 Å)", "P2": "6 La (2 at 2.98, 2 at 3.01 and 2 at 3.03 Å)", "P3": "6 La (4 at 3.02 and 2 at 3.03 Å)", "Se": "6 La at 3.09 Å"}, "lowest_mixture_of_other_formulas": [{"formula": "La5P4Se", "space_group": "Immm", "share_of_atoms": 0.833, "formation_energy_eV_per_atom": -1.963, "structure_is_from": "Alexandria"}, {"formula": "LaP", "space_group": "Fm-3m", "share_of_atoms": 0.167, "formation_energy_eV_per_atom": -1.819, "structure_is_from": "the Materials Project"}], "energy_above_that_mixture_meV_per_atom": -8}, "structure": {"cell": {"a": 7.412, "b": 12.841, "c": 7.409, "beta": 109.48}, "sites": [["La", "4i", 0.2442, 0, 0.7547], ["La", "8j", 0.2448, 0.1704, 0.246], ["P", "2a", 0, 0, 0], ["P", "4g", 0, 0.335, 0], ["P", "4h", 0, 0.167, 0.5], ["Se", "2d", 0, 0.5, 0.5]], "relaxed_in": "r²SCAN+rVV10", "before_relaxation": {"source": "a calculated one from the Alexandria database", "space_group": "C2/m", "cell": {"a": 7.416, "b": 12.842, "c": 7.418, "beta": 109.47}, "sites": [["La", "4i", 0.2439, 0, 0.7548], ["La", "8j", 0.2447, 0.1706, 0.2458], ["P", "2a", 0, 0, 0], ["P", "4g", 0, 0.335, 0], ["P", "4h", 0, 0.167, 0.5], ["Se", "2d", 0, 0.5, 0.5]]}}, "notes_on_the_results": {"notes": ["Through its 5 P and 1 Se, each La shares edges with 12 La, and corners with 6 La (La–P/Se–La 177 to 180°).", "The relaxed crystal is itself among the listed phases, one from Alexandria.", "No lower state came from starting with parallel spins."]}, "run_times": {"relaxation_and_ground_state": ["The learned potential PET-MAD, first guess at the structure, which DFT may not use (12 atoms): 10 s on 4 vCPUs (Intel Xeon).", "r²SCAN+rVV10 single point (12 atoms, 3×3×3 k-mesh, spin-polarised): 13 s on 4 vCPUs (AMD EPYC).", "r²SCAN+rVV10 single point, 4 runs (12 atoms): from 9 s (108 k-points, light settings) to 20 s (288 k-points) on 16 vCPUs (AMD EPYC), summing to 56 s.", "r²SCAN+rVV10 relaxation (12 atoms, 5×5×5 k-mesh, 4 steps): 13 s on 16 vCPUs (AMD EPYC).", "r²SCAN+rVV10 single point with band energies (12 atoms, 135 k-points, bands at 211 k-points): 35 s on 16 vCPUs (AMD EPYC).", "Together these used 29 vCPU-minutes."]}}